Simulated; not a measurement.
{"formula": "Y3Mg3Ir2Ag", "space_group": "P-62m", "property": "surface energy and work function", "of": {"face": "(1 0 -1 0)", "termination": "half a plane of YMgAg, with Mg at 1.62 Å beneath it as cut"}, "method": {"name": "r²SCAN on a slab", "program": "dft", "known_error": "In our r²SCAN tests, work functions were 0.2 eV too low on average and up to 0.7 (37 faces of 16 crystals), and five elements' mean surface energies within 21% of measurement; compounds' are untested."}, "notes": ["The surface stress is rough: in our test on one face of a metal, it went from 0.8 to 1.9 N/m with the mesh and the thickness.", "The cut leaves half of one plane on each side, and a face that ends in a whole plane can have very different values.", "The cut breaks 20.1 Y–Mg (3.14 to 3.39 Å), 6.7 Mg–Ag (2.75 Å), 6.7 Mg–Mg (3.24 Å), 6.7 Y–Ir (3.00 Å), 3.3 Mg–Ir (2.81 Å) and 3.3 Y–Ag (3.12 Å) bonds per nm², for the two new faces together.", "The slab is bare and stoichiometric. A learned potential (PET-OMat) chose its cut and starting positions, from which r²SCAN relaxed it. A reconstruction may have been missed, and no other thickness was tried.", "The values leave out spin–orbit coupling."], "structure": {"cell": {"a": 7.401, "c": 4.034}, "sites": [["Y", "3f", 0.4215, 0, 0], ["Mg", "3g", 0.7469, 0, 0.5], ["Ir", "2d", "1/3", "2/3", 0.5], ["Ag", "1a", 0, 0, 0]], "relaxed_in": "r²SCAN", "starting_structure": "a calculated one from the Open Quantum Materials Database", "slab": {"atoms": 36, "thickness_A": 12.8, "surface_cell": {"a": 4.03, "b": 14.8, "gamma": 90.0}}}, "values": {"surface_energy_J_per_m2": 1.14, "work_function_eV": 3.13, "tensile_surface_stress_averaged_over_directions_N_per_m": 1.4, "outer_atoms_move_out_from_slab_middle_A": {"Y": -0.38, "Mg": -0.12, "Ag": 0.03}}, "ground_state": {"method": "r²SCAN", "program": "dft", "energy_above_hull_meV_per_atom": 12, "magnetic_order": "none"}, "notes_on_the_results": {"notes": ["Another cut of this face gives 1.12 J/m², as the mean of its two sides."]}, "run_times": {"this_property": ["The learned potential PET-OMat, first guess at the structure, which DFT may not use (9 atoms): 9 s on 4 vCPUs (AMD EPYC).", "The learned potential PET-OMat, screening and relaxations of candidate slabs, 4 runs (at most 112 atoms): from 25 s (1 face) to 3.1 min (10 faces) on 16 vCPUs (AMD EPYC), summing to 4.9 min.", "r²SCAN relaxation in a fixed cell, 5 runs (cell with vacuum, 5 steps): from 55 s (27 atoms, 25 k-points) to 4.0 min (54 atoms, 18 k-points) on 16 vCPUs (Intel Xeon), summing to 8.7 min.", "r²SCAN single point, 7 runs: from 26 s (27 atoms, 64 k-points, cell with vacuum) to 3.0 min (54 atoms, 42 k-points, cell with vacuum) on 16 vCPUs (Intel Xeon), summing to 10 min.", "r²SCAN single point, 3 runs (9 atoms): from 57 s (1,088 k-points) to 3.9 min (1,260 k-points) on 4 vCPUs (Intel Xeon), summing to 7.6 min.", "Together these used 6.9 vCPU-hours.", "These runs were for 5 cuts of its faces together."]}}